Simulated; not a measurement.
{"formula": "Ba2TiO4", "space_group": "P2_1/c", "property": "point defect", "of": {"defect": "interstitial H"}, "method": {"name": "DD-RSH-CAM supercell at one k-point, with the atoms relaxed from where r²SCAN left them after a search in PBEsol, and corrected for its size, with r²SCAN's changes of energy in a larger supercell of 112 atoms", "program": "VASP 6.6.1, with our DFT code for the band gap and the permittivities, and pydefect 0.10.1 for the correction", "known_error": "Hydrogen's levels were 0.13 eV from measured ones on average in eight semiconductors, though in wide gaps it came out deep where a shallow state is also seen; those tests had no larger supercell and no relaxation in the hybrid."}, "notes": ["Charges from +1 to −1 were calculated, in a supercell of 56 atoms whose images lie 9.8 Å apart. There, at one mean-value k-point, away from Γ, VASP relaxed 35 defect structures with PBEsol, and then, with r²SCAN, the best at each charge that the defect held. A relaxation stops, often at its first step in the second functional, once it is predicted to gain under 4 meV more in the first or 8 meV in the second, and that gain is counted. One that runs out of steps may have up to 50 meV left. The size correction (after Kumagai and Oba) uses a static permittivity of 13.0 to 16.5 by axis.", "Only its likeliest places were calculated, so a lower one may have been missed. Only the nearest neighbours are listed, so longer bonds may be left out.", "The remaining notes are on the crystal's structure and ground state.", "In a wide-gap oxide of Ti, V, Nb, Ta, Mo or W, the gap in r²SCAN is typically 0 to 15% below the measured edge of absorption, by our tests."], "structure": {"cell": {"a": 6.148, "b": 7.682, "c": 11.873, "beta": 117.45}, "sites": [["Ba", "4e", 0.0251, -0.0011, 0.3007], ["Ba", "4e", 0.3069, 0.1594, 0.0743], ["Ti", "4e", 0.3434, 0.72, 0.0828], ["O", "4e", 0.1424, 0.6755, 0.6375], ["O", "4e", 0.2591, 0.6813, 0.4281], ["O", "4e", 0.2791, 0.0091, 0.5655], ["O", "4e", 0.3336, 0.2397, 0.8116]], "relaxed_in": "r²SCAN", "starting_structure": "a measured one from the Crystallography Open Database"}, "values": {"host_band_gap_eV": 7.3, "stable_charges": [1, -1], "transition_levels": [{"charges": "+1/-1", "above_valence_band_eV": 5.1, "below_conduction_band_eV": 2.2}]}, "ground_state": {"method": "r²SCAN", "program": "our DFT code", "energy_above_hull_meV_per_atom": 0, "magnetic_order": "none"}, "notes_on_the_results": {"notes": ["VASP then relaxed the perfect cell and three of the defect's structures in DD-RSH-CAM, on the same lattice. The perfect cell's atoms moved by up to 0.12 Å, which gained 0.41 eV, and the defect's structures were given the same moves beforehand. The valence-band top is the perfect cell's highest level, moved by r²SCAN's step from its k-point to the true top. The gap of 7.30 eV is DD-RSH-CAM's by our DFT code on r²SCAN's structure, plus the 0.06 eV by which relaxing widened it at the cell's k-point. DD-RSH-CAM's share of exact exchange falls from 100% at short range to 28% at long range, which is the inverse of the crystal's electronic permittivity, and is half way between at 0.4 Å. Where a band edge is made of d levels whose shell isn't full, DD-RSH-CAM's gap can be far too wide: by 1 to 3 eV in the monoxides from MnO to NiO (Liu et al., 2020, J. Phys.: Condens. Matter 32, 015502). In our tests it is 0.7 eV too wide in TiO₂, whose shell is empty, and in LiCoO₂, whose cobalt has no moment, it is 6.5 eV where HSE06 gives 4.2.", "With r²SCAN, VASP also relaxed the states that are stable or nearly so in a larger supercell, of 112 atoms whose images lie 13.1 Å apart, and corrected them likewise. That changed their energies by −0.05 eV at +1, 0.00 eV at 0 and −0.02 eV at −1. DD-RSH-CAM wasn't run in that cell, and its energies at those charges are given the same changes.", "As the Fermi level rises through the gap, the defect's charge goes from +1 to −1. (+1/−1) lies 5.10 eV above the valence-band top and 2.20 eV below the conduction-band bottom. It takes more than one electron at once (negative U), and there the charge 0 lies 0.67 eV higher.", "Counting from the valence-band top, the study from r²SCAN's energies, in HSE06's gap of 5.7 eV, has (+1/−1) at 3.81 eV. That puts (+1/−1) 1.93 eV below HSE06's conduction-band bottom.", "At a charge of +1, it has 2 O at 1.10 to 1.31 Å. At a charge of −1, it has 1 Ti at 1.89 Å and 2 Ba at 2.33 to 2.49 Å.", "The defect's own relaxation in DD-RSH-CAM gained 0.06 eV at +1, 0.55 eV at 0 and 0.08 eV at −1.", "From H₂ gas at 1000 K and 1 bar, whatever else that would form, H⁺ costs −3.63 eV with the Fermi level at the valence-band top."]}, "run_times": {"this_property": ["Our DFT code, r²SCAN DFPT permittivity and Born charges with their ground state (28 atoms, 24 k-points, further k-points of its own for the field's response): 57 s on 16 vCPUs (AMD EPYC).", "Our DFT code, RPA@r²SCAN dielectric matrix at one q-point with its ground state (28 atoms, 2 k-points, 2,076 empty bands, 150 eV screening cutoff): 1.7 min on 16 vCPUs (AMD EPYC).", "Our DFT code, DD-RSH-CAM single point (28 atoms, 12 k-points): 2.0 min on 16 vCPUs (AMD EPYC).", "Our DFT code, DD-RSH-CAM's screened stand-in single point with band energies (28 atoms, 12 k-points, bands at 7 k-points): 5.8 min on 16 vCPUs (AMD EPYC).", "Our DFT code, r²SCAN single point (28 atoms, 24 k-points): 14 s on 4 vCPUs (AMD EPYC).", "Our DFT code, HSE06 single point with band energies (28 atoms, 12 k-points, bands at 7 k-points): 4.8 min on 16 vCPUs (AMD EPYC).", "Our DFT code, r²SCAN single point with band energies (28 atoms, 40 k-points, bands at 4 k-points): 10 s on 16 vCPUs (AMD EPYC).", "Our DFT code, r²SCAN DFPT Γ-point phonons, permittivity and Born charges with their ground state (28 atoms, 24 k-points, further k-points of its own for the field's response): 1.8 min on 16 vCPUs (AMD EPYC).", "pydefect, finite-size charge corrections, 37 runs: 2 to 4 s each on 4 vCPUs, summing to 85 s.", "Its runs, timed or not, include those on the perfect crystal, and the semilocal search for the defect's structures."]}}